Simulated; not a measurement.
{"formula": "Mn2Pt9Ag", "space_group": "P4/mmm", "property": "magnetocrystalline anisotropy and orbital moments", "method": {"name": "r²SCAN with spin–orbit coupling, in the projected form, by second variation, summed by tetrahedra", "program": "dft", "known_error": "On 20 ferromagnetic metals in our tests, given their measured structures and orders, it had the measured easy direction for 16 and the anisotropy constant within a factor of two for 10, but another order can reverse its sign. r²SCAN has no unique form for spins that can tilt. On 60 random magnets with small cells, in the DFT code but with smearing, older PAW data and coarser k-meshes, the spin–orbit part in its multicollinear form, which we trust less, differed from the projected form's by a median of 21%, and had the other sign for 6. In the projected form, second variation came within 10% of self-consistent runs for 56 of the 58 of those that had both."}, "notes": ["With so heavy an element, second variation can be a third off a self-consistent result.", "The anisotropy is for 0 K, and includes the dipolar energy. We haven't tested the orbital moments against measurements.", "An element's sites are numbered as they come in the structure.", "The remaining notes are on the crystal's structure and ground state.", "r²SCAN can give a metal moments that are too large, or that the real one lacks, and can choose the wrong order."], "structure": {"cell": {"a": 3.93, "c": 11.798}, "sites": [["Mn", "2g", 0, 0, 0.3341], ["Pt", "1c", 0.5, 0.5, 0], ["Pt", "2e", 0, 0.5, 0.5], ["Pt", "2h", 0.5, 0.5, 0.336], ["Pt", "4i", 0, 0.5, 0.1723], ["Ag", "1a", 0, 0, 0]], "relaxed_in": "r²SCAN", "starting_structure": "a calculated one from the Alexandria database"}, "values": {"anisotropy_constant_MJ_per_m3": -1.42, "anisotropy_energy_meV_per_magnetic_atom": -0.81, "easy_plane_at_right_angles_to": "c", "direction_is_clear_of_the_k_point_error": true, "orbital_moments_μB": {"spins along c": {"Mn": 0.025, "Pt2": 0.037, "Pt3": 0.022, "Pt4": 0.015}, "spins along a": {"Mn": 0.026, "Pt2": 0.032, "Pt3": 0.026, "Pt4": 0.02}}}, "ground_state": {"method": "r²SCAN", "program": "dft", "energy_above_hull_meV_per_atom": 20, "magnetic_order": "antiferromagnetic"}, "notes_on_the_results": {"notes": ["In the calculated order, spins are parallel out to 7.86 Å, and opposed in all of the Mn–Mn pairs at 7.88 Å and in none at 8.79 Å. The real crystal's pattern can be another.", "Spin–orbit coupling is added to the collinear state by second variation. In r²SCAN the spin moments within atomic spheres are Mn ±4.07, Pt2 ±0.24, Pt3 ±0.22, Pt4 ±0.14 μB.", "The spins lie in the plane at right angles to c. Along c they cost 0.81 meV per magnetic atom more, so K = −1.42 MJ/m³, to within about 0.11 from the k-points and how they are summed.", "In meV per magnetic atom, the energy along a less that along c is made of −0.64 from spin–orbit coupling in second variation with smearing, −0.04 from removing the smearing and −0.12 from the dipolar fields between the atoms (without a sample's shape). Half the change in each element's spin–orbit energy is Mn −0.06, Pt −0.67, Ag +0.03. That splits what two elements cause together equally between them, and would add up to the first part if second order were exact.", "Orbital moments are means over a site's atoms, projected on orthogonalised (Löwdin) atomic orbitals, in second variation, and positive where parallel to the atom's spin.", "The dipolar part is summed over the spin density of the run without spin–orbit coupling. It leaves out each atom's field on itself, taking an atom to be all the points that lie nearest to it.", "In its projected form, r²SCAN sees the spin density only along the direction that is being tested, so a tilt of the spins away from that direction has no exchange field.", "The finest k-mesh has 2,646 points. The directions' energies are summed on it by tetrahedra, which have no smearing but converge more slowly with the k-mesh. The density, the spin and orbital moments and the elements' shares have a Gaussian smearing of 0.1 eV. The PAW data and the cutoff, of 627 eV, are the defaults of the DFT code."]}, "run_times": {"this_property": ["r²SCAN single point (24 atoms, 98 k-points, spin-polarised): 2.8 min on 8 vCPUs (Intel Xeon).", "NumPy and SciPy, dipolar sum over the spin density: 28 s on 8 vCPUs (Intel Xeon).", "r²SCAN single point with force-theorem magnetic anisotropy, continued from the converged state, 3 runs (24 atoms, 98 k-points, spin-polarised): from 3.1 min to 16 min (2,646-point k-mesh for the non-self-consistent bands) on 8 vCPUs (Intel Xeon), summing to 31 min.", "Together these used 4.6 vCPU-hours."]}}